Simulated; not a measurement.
{"series": "Core levels of the products of the adsorption of AlMe2Cl on Si₀.₅Ge₀.₅(100)", "what_changes": "how the surface is ended", "about": "These values are gathered from the members' own records, and the series may have further members that aren't given here. A pair of members is compared in the methods that have both. The methods disagree on it if two put it in opposite orders, each by more than any stated margin, and it's otherwise too close to tell if one is within that margin. Signs are counted likewise. A percentage is null where the mean size is within the margin. Agreement between methods doesn't show that they're right.", "quantities": [{"quantity": "Al 2p3/2 binding energy from the clean face's vacuum level, in eV", "methods_and_checks": ["Plane-wave PAW DFT in VASP 6.6.1, as the difference of total energies with and without a core hole, corrected on a surface for the hole's periodic images. Each functional takes the same structure, which r²SCAN+rVV10 in our DFT code relaxed, mostly from a learned potential's proposal. Each element's binding energies are tied to one measured line, so the functionals' agreement on their size shows little, and it's their changes between members that test them. The runs have a frozen core, and on our test molecules r²SCAN's 2p shifts of Al, Si, P and S were on average 6 to 7% larger than all-electron PySCF's, by up to 0.6 eV, and some metals' were off by as large a share or more. A small shift whose initial- and final-state parts nearly cancel can be off by a larger one. A member with unlike atoms of an element gives the sort that its note names. Unless the quantity names an element, that atom can be of another element from one member to the next, as the one that binds comes first. Outside metals each face has its own zero, its vacuum level, so a change of binding energy between faces includes that of their potentials, and spectra wouldn't show it as it stands. Members can differ in their site and coverage, and their own records have the known errors."], "members": [{"member": "bare Si₀.₅Ge₀.₅(100), with buckled dimers (p(2×2))", "note": "2p3/2 of Al in CH3AlCl, bonded to C and Cl, and to Ge of the surface; its sort is unchecked against measurements", "r²SCAN": 79.24, "HSE06": 79.25, "PBEsol": 79.02}, {"member": "Si₀.₅Ge₀.₅(100)-(2×1), with one Cl on each dimer atom", "note": "2p3/2 of Al in CH3AlCl, bonded to C and Cl, and to 2 Cl of the surface; its sort is unchecked against measurements", "r²SCAN": 79.74, "HSE06": 79.73, "PBEsol": 79.5}], "agreement": {"margin": 0.1, "all methods": {"on_each_member's_sign": {"agree": 2, "disagree": 0}, "on_each_pair's_order": {"agree": 1, "disagree": 0}}, "HSE06 against r²SCAN": {"on_each_member's_sign": {"agree": 2, "disagree": 0}, "on_each_pair's_order": {"agree": 1, "disagree": 0}, "mean_difference": 0.0, "mean_absolute_difference_as_percent_of_the_mean_size": 0.0, "mean_absolute_difference_in_changes_between_members_as_percent_of_their_mean_size": 4.0}, "PBEsol against r²SCAN": {"on_each_member's_sign": {"agree": 2, "disagree": 0}, "on_each_pair's_order": {"agree": 1, "disagree": 0}, "mean_difference": -0.23, "mean_absolute_difference_as_percent_of_the_mean_size": 0.3, "mean_absolute_difference_in_changes_between_members_as_percent_of_their_mean_size": 4.0}}}, {"quantity": "shift from free AlMe2Cl's Al bonded to 2 C and Cl, in eV", "methods_and_checks": ["Plane-wave PAW DFT in VASP 6.6.1, as the difference of total energies with and without a core hole, corrected on a surface for the hole's periodic images. Each functional takes the same structure, which r²SCAN+rVV10 in our DFT code relaxed, mostly from a learned potential's proposal. Each element's binding energies are tied to one measured line, so the functionals' agreement on their size shows little, and it's their changes between members that test them. The runs have a frozen core, and on our test molecules r²SCAN's 2p shifts of Al, Si, P and S were on average 6 to 7% larger than all-electron PySCF's, by up to 0.6 eV, and some metals' were off by as large a share or more. A small shift whose initial- and final-state parts nearly cancel can be off by a larger one. A member with unlike atoms of an element gives the sort that its note names. Unless the quantity names an element, that atom can be of another element from one member to the next, as the one that binds comes first. Outside metals each face has its own zero, its vacuum level, so a change of binding energy between faces includes that of their potentials, and spectra wouldn't show it as it stands. Members can differ in their site and coverage, and their own records have the known errors."], "members": [{"member": "bare Si₀.₅Ge₀.₅(100), with buckled dimers (p(2×2))", "note": "2p3/2 of Al in CH3AlCl, bonded to C and Cl, and to Ge of the surface; counted from free AlMe2Cl's Al bonded to 2 C and Cl; its sort is unchecked against measurements", "r²SCAN": -1.22, "HSE06": -1.18, "PBEsol": -1.35}, {"member": "Si₀.₅Ge₀.₅(100)-(2×1), with one Cl on each dimer atom", "note": "2p3/2 of Al in CH3AlCl, bonded to C and Cl, and to 2 Cl of the surface; counted from free AlMe2Cl's Al bonded to 2 C and Cl; its sort is unchecked against measurements", "r²SCAN": -0.71, "HSE06": -0.71, "PBEsol": -0.86}], "agreement": {"margin": 0.1, "all methods": {"on_each_member's_sign": {"agree": 2, "disagree": 0}, "on_each_pair's_order": {"agree": 1, "disagree": 0}}, "HSE06 against r²SCAN": {"on_each_member's_sign": {"agree": 2, "disagree": 0}, "on_each_pair's_order": {"agree": 1, "disagree": 0}, "mean_difference": 0.02, "mean_absolute_difference_as_percent_of_the_mean_size": 2.1, "mean_absolute_difference_in_changes_between_members_as_percent_of_their_mean_size": 7.8}, "PBEsol against r²SCAN": {"on_each_member's_sign": {"agree": 2, "disagree": 0}, "on_each_pair's_order": {"agree": 1, "disagree": 0}, "mean_difference": -0.14, "mean_absolute_difference_as_percent_of_the_mean_size": 14.5, "mean_absolute_difference_in_changes_between_members_as_percent_of_their_mean_size": 3.9}}}, {"quantity": "Cl 2p3/2 binding energy from the clean face's vacuum level, in eV", "methods_and_checks": ["Plane-wave PAW DFT in VASP 6.6.1, as the difference of total energies with and without a core hole, corrected on a surface for the hole's periodic images. Each functional takes the same structure, which r²SCAN+rVV10 in our DFT code relaxed, mostly from a learned potential's proposal. Each element's binding energies are tied to one measured line, so the functionals' agreement on their size shows little, and it's their changes between members that test them. The runs have a frozen core, and on our test molecules r²SCAN's 2p shifts of Al, Si, P and S were on average 6 to 7% larger than all-electron PySCF's, by up to 0.6 eV, and some metals' were off by as large a share or more. A small shift whose initial- and final-state parts nearly cancel can be off by a larger one. A member with unlike atoms of an element gives the sort that its note names. Unless the quantity names an element, that atom can be of another element from one member to the next, as the one that binds comes first. Outside metals each face has its own zero, its vacuum level, so a change of binding energy between faces includes that of their potentials, and spectra wouldn't show it as it stands. Members can differ in their site and coverage, and their own records have the known errors."], "members": [{"member": "bare Si₀.₅Ge₀.₅(100), with buckled dimers (p(2×2))", "note": "2p3/2 of Cl in CH3AlCl, bonded to Al, and to Si of the surface; its sort is unchecked against measurements", "r²SCAN": 204.96, "HSE06": 204.9, "PBEsol": 204.81}, {"member": "Si₀.₅Ge₀.₅(100)-(2×1), with one Cl on each dimer atom", "note": "2p3/2 of Cl in CH3AlCl, bonded to Al; its sort is unchecked against measurements", "r²SCAN": 204.22, "HSE06": 204.22, "PBEsol": 204.21}], "agreement": {"margin": 0.1, "all methods": {"on_each_member's_sign": {"agree": 2, "disagree": 0}, "on_each_pair's_order": {"agree": 1, "disagree": 0}}, "HSE06 against r²SCAN": {"on_each_member's_sign": {"agree": 2, "disagree": 0}, "on_each_pair's_order": {"agree": 1, "disagree": 0}, "mean_difference": -0.03, "mean_absolute_difference_as_percent_of_the_mean_size": 0.0, "mean_absolute_difference_in_changes_between_members_as_percent_of_their_mean_size": 8.1}, "PBEsol against r²SCAN": {"on_each_member's_sign": {"agree": 2, "disagree": 0}, "on_each_pair's_order": {"agree": 1, "disagree": 0}, "mean_difference": -0.08, "mean_absolute_difference_as_percent_of_the_mean_size": 0.0, "mean_absolute_difference_in_changes_between_members_as_percent_of_their_mean_size": 18.9}}}, {"quantity": "shift from free AlMe2Cl's Cl bonded to Al, in eV", "methods_and_checks": ["Plane-wave PAW DFT in VASP 6.6.1, as the difference of total energies with and without a core hole, corrected on a surface for the hole's periodic images. Each functional takes the same structure, which r²SCAN+rVV10 in our DFT code relaxed, mostly from a learned potential's proposal. Each element's binding energies are tied to one measured line, so the functionals' agreement on their size shows little, and it's their changes between members that test them. The runs have a frozen core, and on our test molecules r²SCAN's 2p shifts of Al, Si, P and S were on average 6 to 7% larger than all-electron PySCF's, by up to 0.6 eV, and some metals' were off by as large a share or more. A small shift whose initial- and final-state parts nearly cancel can be off by a larger one. A member with unlike atoms of an element gives the sort that its note names. Unless the quantity names an element, that atom can be of another element from one member to the next, as the one that binds comes first. Outside metals each face has its own zero, its vacuum level, so a change of binding energy between faces includes that of their potentials, and spectra wouldn't show it as it stands. Members can differ in their site and coverage, and their own records have the known errors."], "members": [{"member": "bare Si₀.₅Ge₀.₅(100), with buckled dimers (p(2×2))", "note": "2p3/2 of Cl in CH3AlCl, bonded to Al, and to Si of the surface; counted from free AlMe2Cl's Cl bonded to Al; its sort is unchecked against measurements", "r²SCAN": -0.39, "HSE06": -0.42, "PBEsol": -0.55}, {"member": "Si₀.₅Ge₀.₅(100)-(2×1), with one Cl on each dimer atom", "note": "2p3/2 of Cl in CH3AlCl, bonded to Al; counted from free AlMe2Cl's Cl bonded to Al; its sort is unchecked against measurements", "r²SCAN": -1.13, "HSE06": -1.11, "PBEsol": -1.16}], "agreement": {"margin": 0.1, "all methods": {"on_each_member's_sign": {"agree": 2, "disagree": 0}, "on_each_pair's_order": {"agree": 1, "disagree": 0}}, "HSE06 against r²SCAN": {"on_each_member's_sign": {"agree": 2, "disagree": 0}, "on_each_pair's_order": {"agree": 1, "disagree": 0}, "mean_difference": -0.005, "mean_absolute_difference_as_percent_of_the_mean_size": 3.3, "mean_absolute_difference_in_changes_between_members_as_percent_of_their_mean_size": 6.8}, "PBEsol against r²SCAN": {"on_each_member's_sign": {"agree": 2, "disagree": 0}, "on_each_pair's_order": {"agree": 1, "disagree": 0}, "mean_difference": -0.095, "mean_absolute_difference_as_percent_of_the_mean_size": 12.5, "mean_absolute_difference_in_changes_between_members_as_percent_of_their_mean_size": 17.6}}}, {"quantity": "C 1s binding energy from the clean face's vacuum level, in eV", "methods_and_checks": ["Plane-wave PAW DFT in VASP 6.6.1, as the difference of total energies with and without a core hole, corrected on a surface for the hole's periodic images. Each functional takes the same structure, which r²SCAN+rVV10 in our DFT code relaxed, mostly from a learned potential's proposal. Each element's binding energies are tied to one measured line, so the functionals' agreement on their size shows little, and it's their changes between members that test them. The runs have a frozen core, and on our test molecules r²SCAN's 2p shifts of Al, Si, P and S were on average 6 to 7% larger than all-electron PySCF's, by up to 0.6 eV, and some metals' were off by as large a share or more. A small shift whose initial- and final-state parts nearly cancel can be off by a larger one. A member with unlike atoms of an element gives the sort that its note names. Unless the quantity names an element, that atom can be of another element from one member to the next, as the one that binds comes first. Outside metals each face has its own zero, its vacuum level, so a change of binding energy between faces includes that of their potentials, and spectra wouldn't show it as it stands. Members can differ in their site and coverage, and their own records have the known errors."], "members": [{"member": "bare Si₀.₅Ge₀.₅(100), with buckled dimers (p(2×2))", "note": "1s of C in CH3, bonded to 3 H, and to Si of the surface; its sort is unchecked against measurements", "r²SCAN": 288.84, "HSE06": 288.82, "PBEsol": 288.83}, {"member": "Si₀.₅Ge₀.₅(100)-(2×1), with one Cl on each dimer atom", "note": "1s of C in CH3, bonded to 3 H, and to Si of the surface; its sort is unchecked against measurements", "r²SCAN": 288.99, "HSE06": 289.02, "PBEsol": 288.97}], "agreement": {"margin": 0.1, "all methods": {"on_each_member's_sign": {"agree": 2, "disagree": 0}, "on_each_pair's_order": {"agree": 1, "disagree": 0}}, "HSE06 against r²SCAN": {"on_each_member's_sign": {"agree": 2, "disagree": 0}, "on_each_pair's_order": {"agree": 1, "disagree": 0}, "mean_difference": 0.005, "mean_absolute_difference_as_percent_of_the_mean_size": 0.0, "mean_absolute_difference_in_changes_between_members_as_percent_of_their_mean_size": 33.3}, "PBEsol against r²SCAN": {"on_each_member's_sign": {"agree": 2, "disagree": 0}, "on_each_pair's_order": {"agree": 1, "disagree": 0}, "mean_difference": -0.015, "mean_absolute_difference_as_percent_of_the_mean_size": 0.0, "mean_absolute_difference_in_changes_between_members_as_percent_of_their_mean_size": 6.7}}}, {"quantity": "shift from free AlMe2Cl's C bonded to 3 H and Al, in eV", "methods_and_checks": ["Plane-wave PAW DFT in VASP 6.6.1, as the difference of total energies with and without a core hole, corrected on a surface for the hole's periodic images. Each functional takes the same structure, which r²SCAN+rVV10 in our DFT code relaxed, mostly from a learned potential's proposal. Each element's binding energies are tied to one measured line, so the functionals' agreement on their size shows little, and it's their changes between members that test them. The runs have a frozen core, and on our test molecules r²SCAN's 2p shifts of Al, Si, P and S were on average 6 to 7% larger than all-electron PySCF's, by up to 0.6 eV, and some metals' were off by as large a share or more. A small shift whose initial- and final-state parts nearly cancel can be off by a larger one. A member with unlike atoms of an element gives the sort that its note names. Unless the quantity names an element, that atom can be of another element from one member to the next, as the one that binds comes first. Outside metals each face has its own zero, its vacuum level, so a change of binding energy between faces includes that of their potentials, and spectra wouldn't show it as it stands. Members can differ in their site and coverage, and their own records have the known errors."], "members": [{"member": "bare Si₀.₅Ge₀.₅(100), with buckled dimers (p(2×2))", "note": "1s of C in CH3, bonded to 3 H, and to Si of the surface; counted from free AlMe2Cl's C bonded to 3 H and Al; its sort is unchecked against measurements", "r²SCAN": -1.06, "HSE06": -1.12, "PBEsol": -1.17}, {"member": "Si₀.₅Ge₀.₅(100)-(2×1), with one Cl on each dimer atom", "note": "1s of C in CH3, bonded to 3 H, and to Si of the surface; counted from free AlMe2Cl's C bonded to 3 H and Al; its sort is unchecked against measurements", "r²SCAN": -0.92, "HSE06": -0.92, "PBEsol": -1.03}], "agreement": {"margin": 0.1, "all methods": {"on_each_member's_sign": {"agree": 2, "disagree": 0}, "on_each_pair's_order": {"agree": 1, "disagree": 0}}, "HSE06 against r²SCAN": {"on_each_member's_sign": {"agree": 2, "disagree": 0}, "on_each_pair's_order": {"agree": 1, "disagree": 0}, "mean_difference": -0.03, "mean_absolute_difference_as_percent_of_the_mean_size": 3.0, "mean_absolute_difference_in_changes_between_members_as_percent_of_their_mean_size": 42.9}, "PBEsol against r²SCAN": {"on_each_member's_sign": {"agree": 2, "disagree": 0}, "on_each_pair's_order": {"agree": 1, "disagree": 0}, "mean_difference": -0.11, "mean_absolute_difference_as_percent_of_the_mean_size": 11.1, "mean_absolute_difference_in_changes_between_members_as_percent_of_their_mean_size": 0.0}}}, {"quantity": "shift from the substrate's own line, of a surface atom that the species has changed, in eV", "methods_and_checks": ["Plane-wave PAW DFT in VASP 6.6.1, as the difference of total energies with and without a core hole, corrected on a surface for the hole's periodic images. Each functional takes the same structure, which r²SCAN+rVV10 in our DFT code relaxed, mostly from a learned potential's proposal. Each element's binding energies are tied to one measured line, so the functionals' agreement on their size shows little, and it's their changes between members that test them. The runs have a frozen core, and on our test molecules r²SCAN's 2p shifts of Al, Si, P and S were on average 6 to 7% larger than all-electron PySCF's, by up to 0.6 eV, and some metals' were off by as large a share or more. A small shift whose initial- and final-state parts nearly cancel can be off by a larger one. A member with unlike atoms of an element gives the sort that its note names. Unless the quantity names an element, that atom can be of another element from one member to the next, as the one that binds comes first. Outside metals each face has its own zero, its vacuum level, so a change of binding energy between faces includes that of their potentials, and spectra wouldn't show it as it stands. Members can differ in their site and coverage, and their own records have the known errors."], "members": [{"member": "bare Si₀.₅Ge₀.₅(100), with buckled dimers (p(2×2))", "note": "2p3/2 of surface Si bonded to Si and 2 Ge, and to C of the species; its sort is unchecked against measurements", "r²SCAN": 0.22, "HSE06": 0.24, "PBEsol": 0.19}, {"member": "Si₀.₅Ge₀.₅(100)-(2×1), with one Cl on each dimer atom", "note": "2p3/2 of surface Si bonded to Si and 2 Ge, and to C of the species; its sort is unchecked against measurements", "r²SCAN": 0.02, "HSE06": 0.01, "PBEsol": 0.0}], "agreement": {"margin": 0.1, "all methods": {"on_each_member's_sign": {"agree": 1, "disagree": 0, "too_close_to_tell": 1}, "on_each_pair's_order": {"agree": 1, "disagree": 0}}, "HSE06 against r²SCAN": {"on_each_member's_sign": {"agree": 1, "disagree": 0, "too_close_to_tell": 1}, "on_each_pair's_order": {"agree": 1, "disagree": 0}, "mean_difference": 0.005, "mean_absolute_difference_as_percent_of_the_mean_size": 12.5, "mean_absolute_difference_in_changes_between_members_as_percent_of_their_mean_size": 15.0}, "PBEsol against r²SCAN": {"on_each_member's_sign": {"agree": 1, "disagree": 0, "too_close_to_tell": 1}, "on_each_pair's_order": {"agree": 1, "disagree": 0}, "mean_difference": -0.025, "mean_absolute_difference_as_percent_of_the_mean_size": 20.8, "mean_absolute_difference_in_changes_between_members_as_percent_of_their_mean_size": 5.0}}}]}